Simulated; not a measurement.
{"formula": "VRuPd", "space_group": "Cmc2_1", "property": "plasma frequency and Fermi velocity", "method": {"name": "r²SCAN", "program": "The DFT code and BoltzTraP2 26.3.1", "known_error": "In our tests on 28 metals, its plasma frequencies missed the measured ones by 13% in the median and were mostly too high, most of all in the magnets Fe and FeSn, at 1.7 and 2.6 times the measured."}, "notes": ["BoltzTraP2 interpolated the bands from 429 irreducible k-points. The sums over the Fermi surface are at 300 K, without spin–orbit coupling. The plasma frequency is Drude's, unscreened. All electrons are taken to have one mean free path λ, which isn't calculated. Correlations that make electrons heavier are left out."], "structure": {"cell": {"a": 2.931, "b": 12.881, "c": 4.415}, "sites": [["V", "4a", 0, 0.0856, 0], ["Ru", "4a", 0, 0.4311, 0.0025], ["Pd", "4a", 0, 0.2518, 0.6453]], "relaxed_in": "r²SCAN", "starting_structure": "a calculated one from the Alexandria database"}, "values": {"plasma_frequency_eV": 4.53, "rms_fermi_velocity_1e5_m_per_s": 4.08, "resistivity_times_mean_free_path_1e-16_ohm_m2": 10.5, "lowest_plasma_frequency_eV": 3.43, "highest_plasma_frequency_eV": 5.1, "resistivity_times_mean_free_path_along_best_axis_1e-16_ohm_m2": 8.35, "resistivity_times_mean_free_path_along_worst_axis_1e-16_ohm_m2": 17.8}, "ground_state": {"method": "r²SCAN", "program": "dft", "energy_above_hull_meV_per_atom": 78, "magnetic_order": "none"}, "notes_on_the_results": {"notes": ["The plasma frequency is 5.10 eV along c, 4.88 along a and 3.43 along b, with a root mean square of 4.53. On their own k-mesh, these sums have 0.66 states per eV and atom at the Fermi level.", "The resistivity times λ is 8.35 × 10⁻¹⁶ Ω m² along c, 9.21 along a and 17.8 along b, with a harmonic mean of 10.5."]}, "run_times": {"this_property": ["r²SCAN single point with band energies, 2 runs (6 atoms, 560 k-points): 21 s (bands at 170 k-points) and 33 s (bands at 320 k-points) on 4 vCPUs (AMD EPYC).", "r²SCAN single point with band energies (6 atoms, 560 k-points, bands at 429 k-points): 11 s on 16 vCPUs (AMD EPYC).", "BoltzTraP2, band interpolation and Boltzmann transport, 2 runs (6 atoms): 6 s (8 bands, 170 irreducible k-points) and 7 s (9 bands, 429 irreducible k-points) on 4 vCPUs (AMD EPYC).", "Together these used 7.4 vCPU-minutes."]}}